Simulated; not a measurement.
{"material": "AlN with Zn on 4.17% of the cation sites and Hf on 4.17% of the cation sites, stress-free", "series": ["AlN with 2 X on cation sites and 2 Hf on cation sites, in a cell of 48 formula units, stress-free: the element X changes", "AlN with 2 Zn on cation sites and 2 X on cation sites, in a cell of 48 formula units, stress-free: the element X changes", "Wurtzites with 2 Zn on cation sites and 2 Hf on cation sites, in a cell of 48 formula units, stress-free: the host changes", "AlN with n Zn on cation sites and n Hf on cation sites, in a cell of 48 formula units, stress-free: the number n changes"], "method": "Plane-wave PAW DFT in our DFT code, with static nuclei, in a neutral periodic cell of 48 formula units, Al44Zn2Hf2N48. Structures were searched with the learned potential PET-MAD, which also proposed the steps, and relaxed on r²SCAN+rVV10's forces at the k-point (¼, ¼, ¼). Values in r²SCAN, PBEsol and LDA are each relaxed again in that functional, on its own lattice, and HSE06's are single points on the r²SCAN+rVV10 structures. Energies, gaps and charges are taken on four k-points that include Γ, after a search for lower electronic states, which also tries spin in the main method, and in the others if the gap is narrow. A gap is between the last filled and the first empty level there, a defect's included. The smooth cutoff is centred at 570 eV, or 510 eV in HSE06. The cell's size and c/a are free, and it keeps its hexagonal or cubic shape. The cations are in one fixed quasi-random arrangement. Coordinations are Hoppe's effective ones, with their weighted bond lengths. The layered structure is the wurtzite's own cell, relaxed with each column's mean buckling held at zero, so it needn't be a minimum. Rock salt and zinc blende have a quasi-random arrangement of their own. Two cells' levels are lined up by the mean electrostatic potential at their N atoms. There is no vibrational, surface or interface energy.", "known_errors": ["The checks against measurements give mean differences, for r²SCAN+rVV10 unless another method is named. Our marks were set beforehand. A value's is in brackets, and changes between compositions or stresses have to be within 50% of their size, with 80% going the right way.", "The lattice constant a, against AlScN and GaScN films: 0.8% off on 13 values (mark 1%); the changes are 31% off; 9 of 9 go the right way. This met our marks.", "The ratio c/a, against AlScN, AlBN, GaScN and ZnMgO films: 0.9% off on 20 values (mark 1.5%); the changes are 33% off; 12 of 12 go the right way. This met our marks.", "The HSE06 gap, against AlScN, AlBN, AlYN and ZnMgO films: 12% off on 13 values (mark 10%); the changes are 39% off; 7 of 8 go the right way. This missed our marks.", "The dopant's share past which rock salt is lower than wurtzite, against where it first appears in films: 33% off on 4 values (mark 25%). This missed our marks. It's 49% against 35 to 40% in AlScN, 37% against 58% in ZnMgO, and 19% against 30% in AlCrN.", "Other dopants weren't checked, nor the effects of vacancies or strain.", "VASP's r²SCAN+rVV10 differs by 1% on 7 energies (of 339 meV per formula unit on average).", "In undoped crystals, on 33 energies (of 350 meV per formula unit on average), the differences from the RPA are 3% for r²SCAN+rVV10, 5% for r²SCAN, 9% for PBEsol, 6% for LDA and 4% for HSE06.", "A doped cell's stress-free phases are searched twice, the second time harder. So a lower form may remain.", "Another quasi-random arrangement of the dopants changed 36 energies between phases by 5% on average, and 27 meV per formula unit at most."], "energy_over_the_wurtzite_phase_meV_per_formula_unit": {"layered hexagonal (held flat)": {"r²SCAN+rVV10": 203.6, "r²SCAN": 213.7, "PBEsol": 170.5, "LDA": 167.8, "HSE06": 201.3, "methods_agree_on_the_sign": "yes"}, "rock salt": {"r²SCAN+rVV10": 308.5, "r²SCAN": 351.2, "PBEsol": 219.7, "LDA": 207.7, "HSE06": 301.6, "methods_agree_on_the_sign": "yes"}, "zinc blende": {"r²SCAN+rVV10": 59.7, "r²SCAN": 60.0, "PBEsol": 55.0, "LDA": 55.8, "HSE06": 65.1, "methods_agree_on_the_sign": "yes"}}, "lowest_of_these": {"r²SCAN+rVV10": "wurtzite", "r²SCAN": "wurtzite", "PBEsol": "wurtzite", "LDA": "wurtzite", "HSE06": "wurtzite"}, "changes": {"from": "AlN, stress-free", "the layered hexagonal (held flat) phase's energy over the wurtzite phase's, in meV per formula unit": {"r²SCAN+rVV10": -13.8, "r²SCAN": -13.7, "PBEsol": -14.2, "LDA": -13.4, "HSE06": -14.6, "methods_agree_on_the_sign": "yes"}, "the rock salt phase's energy over the wurtzite phase's, in meV per formula unit": {"r²SCAN+rVV10": 7.6, "r²SCAN": 9.0, "PBEsol": 11.0, "LDA": 13.7, "HSE06": 11.2, "methods_agree_on_the_sign": "yes"}, "the zinc blende phase's energy over the wurtzite phase's, in meV per formula unit": {"r²SCAN+rVV10": 11.8, "r²SCAN": 11.7, "PBEsol": 10.5, "LDA": 10.7, "HSE06": 12.8, "methods_agree_on_the_sign": "yes"}, "the wurtzite phase's gap, in eV": {"r²SCAN+rVV10": -0.68, "r²SCAN": -0.68, "PBEsol": -0.57, "LDA": -0.68, "HSE06": -0.63, "methods_agree_on_the_sign": "yes"}, "the wurtzite phase's last filled and first empty levels, in eV": {"HSE06": [0.4, -0.23]}}, "phases": {"wurtzite": {"search": "PET-MAD relaxed 51 starts, of which 51 kept this phase, and r²SCAN+rVV10 refined 2.", "r²SCAN+rVV10": {"a_A": 3.131, "c_A": 4.995, "c_over_a": 1.596, "mean_u": 0.3826, "least_and_most_buckling_of_a_column_A": [0.5, 0.62], "volume_per_cation_site_A3": 21.2, "by_element": {"Al": {"coordination": 4.0, "bond_A": 1.892, "bader_charge_e": 2.5}, "Zn": {"coordination": 4.0, "bond_A": 2.028, "bader_charge_e": 1.09}, "Hf": {"coordination": 4.0, "bond_A": 2.03, "bader_charge_e": 2.34}, "N": {"coordination": 3.9, "bond_A": 1.9, "bader_charge_e": -2.43}}}, "r²SCAN": {"a_A": 3.135, "c_A": 5.003}, "PBEsol": {"a_A": 3.139, "c_A": 5.003}, "LDA": {"a_A": 3.114, "c_A": 4.963}, "gap_eV": {"r²SCAN+rVV10": 4.21, "r²SCAN": 4.22, "PBEsol": 3.54, "LDA": 3.74, "HSE06": 5.0}}, "layered hexagonal (held flat)": {"r²SCAN+rVV10": {"a_A": 3.314, "c_A": 4.187, "c_over_a": 1.264, "mean_u": 0.5, "least_and_most_buckling_of_a_column_A": [0.0, 0.0], "volume_per_cation_site_A3": 19.91, "by_element": {"Al": {"coordination": 4.6, "bond_A": 1.948, "bader_charge_e": 2.53}, "Zn": {"coordination": 4.7, "bond_A": 2.072, "bader_charge_e": 1.15}, "Hf": {"coordination": 4.9, "bond_A": 2.072, "bader_charge_e": 2.36}, "N": {"coordination": 4.6, "bond_A": 1.956, "bader_charge_e": -2.46}}}, "r²SCAN": {"a_A": 3.317, "c_A": 4.195}, "PBEsol": {"a_A": 3.325, "c_A": 4.193}, "LDA": {"a_A": 3.299, "c_A": 4.153}, "gap_eV": {"r²SCAN+rVV10": 3.54, "r²SCAN": 3.56, "PBEsol": 2.98, "LDA": 3.04, "HSE06": 4.32}, "last_filled_and_first_empty_levels'_shifts_from_the_wurtzite_phase_eV": {"HSE06": [0.88, 0.2]}}, "rock salt": {"search": "PET-MAD relaxed 51 starts, of which 51 kept this phase, and r²SCAN+rVV10 refined 2.", "r²SCAN+rVV10": {"a_A": 4.079, "volume_per_cation_site_A3": 16.97, "by_element": {"Al": {"coordination": 5.9, "bond_A": 2.027, "bader_charge_e": 2.54}, "Hf": {"coordination": 6.0, "bond_A": 2.123, "bader_charge_e": 2.42}, "Zn": {"coordination": 5.9, "bond_A": 2.135, "bader_charge_e": 1.21}, "N": {"coordination": 5.9, "bond_A": 2.035, "bader_charge_e": -2.48}}}, "r²SCAN": {"a_A": 4.084}, "PBEsol": {"a_A": 4.088}, "LDA": {"a_A": 4.054}, "gap_eV": {"r²SCAN+rVV10": 3.41, "r²SCAN": 3.44, "PBEsol": 2.84, "LDA": 2.8, "HSE06": 4.23}, "last_filled_and_first_empty_levels'_shifts_from_the_wurtzite_phase_eV": {"HSE06": [0.62, -0.15]}}, "zinc blende": {"search": "PET-MAD relaxed 51 starts, of which 51 kept this phase, and r²SCAN+rVV10 refined 2.", "r²SCAN+rVV10": {"a_A": 4.398, "volume_per_cation_site_A3": 21.27, "by_element": {"Al": {"coordination": 4.0, "bond_A": 1.893, "bader_charge_e": 2.49}, "Hf": {"coordination": 4.0, "bond_A": 2.026, "bader_charge_e": 2.3}, "Zn": {"coordination": 3.9, "bond_A": 2.02, "bader_charge_e": 1.07}, "N": {"coordination": 3.9, "bond_A": 1.901, "bader_charge_e": -2.42}}}, "r²SCAN": {"a_A": 4.404}, "PBEsol": {"a_A": 4.408}, "LDA": {"a_A": 4.373}, "gap_eV": {"r²SCAN+rVV10": 2.48, "r²SCAN": 2.52, "PBEsol": 1.96, "LDA": 1.97, "HSE06": 3.19}, "last_filled_and_first_empty_levels'_shifts_from_the_wurtzite_phase_eV": {"HSE06": [0.64, -1.17]}}}, "r²SCAN+rVV10_structure_of_the_wurtzite_phase": {"cell_A": [[9.392, 0.0, 0.0], [0.0, 10.845, 0.0], [0.0, 0.0, 9.991]], "fractional_positions": {"Al": "0.0002 0.0013 0.9995; 0.1666 0.2494 0.9991; 0.0012 0.1663 0.2499; 0.1620 0.4142 0.2459; 0.0001 0.9996 0.5003; 0.1645 0.2454 0.5006; 0.0000 0.1667 0.7495; 0.1638 0.4156 0.7541; 0.9987 0.5002 0.9995; 0.1649 0.7511 0.9997; 0.0048 0.6668 0.2517; 0.1657 0.9185 0.2502; 0.9950 0.4991 0.5027; 0.1631 0.7561 0.5016; 0.0006 0.6661 0.7498; 0.1661 0.9183 0.7515; 0.3323 0.0012 0.9976; 0.4995 0.2483 0.9997; 0.3317 0.1669 0.2502; 0.5023 0.4083 0.2437; 0.5031 0.2431 0.5001; 0.3340 0.1655 0.7498; 0.3331 0.4999 0.0027; 0.4964 0.7531 0.9944; 0.3279 0.6715 0.2470; 0.4972 0.9231 0.2509; 0.5006 0.7574 0.5056; 0.3306 0.6697 0.7533; 0.4992 0.9197 0.7510; 0.6672 0.0005 0.9992; 0.8335 0.2487 0.9990; 0.6679 0.1645 0.2495; 0.8371 0.4110 0.2507; 0.6682 0.9990 0.5003; 0.8336 0.2478 0.5003; 0.6660 0.1657 0.7491; 0.8336 0.4155 0.7505; 0.6668 0.4957 0.9951; 0.8376 0.7530 0.9947; 0.8370 0.9222 0.2512; 0.6734 0.4962 0.5062; 0.8363 0.7521 0.5050; 0.6676 0.6667 0.7519; 0.8341 0.9186 0.7500", "Zn": "0.3324 0.0016 0.5022; 0.5015 0.4130 0.7544", "Hf": "0.3346 0.4979 0.4944; 0.6666 0.6679 0.2446", "N": "0.0007 0.0025 0.1891; 0.1653 0.2501 0.1887; 0.9987 0.1650 0.4405; 0.1528 0.4116 0.4363; 0.9998 0.0008 0.6911; 0.1662 0.2508 0.6915; 0.0001 0.1670 0.9398; 0.1659 0.4173 0.9446; 0.9981 0.5013 0.1904; 0.1648 0.7509 0.1894; 0.9993 0.6650 0.4426; 0.1555 0.9138 0.4362; 0.9997 0.4994 0.6923; 0.1651 0.7517 0.6917; 0.0004 0.6660 0.9400; 0.1647 0.9163 0.9427; 0.3311 0.0016 0.1894; 0.5007 0.2442 0.1899; 0.3324 0.1793 0.4362; 0.5165 0.4101 0.4351; 0.3318 0.9990 0.7046; 0.5003 0.2394 0.6868; 0.3325 0.1680 0.9415; 0.4979 0.4161 0.9570; 0.3331 0.5007 0.2005; 0.4882 0.7569 0.1848; 0.3337 0.6791 0.4378; 0.5113 0.9137 0.4366; 0.3217 0.5060 0.6946; 0.4996 0.7504 0.6953; 0.3314 0.6667 0.9432; 0.5010 0.9181 0.9416; 0.6681 0.9987 0.1895; 0.8347 0.2476 0.1901; 0.6702 0.1637 0.4391; 0.8345 0.4145 0.4403; 0.6680 0.9986 0.6911; 0.8333 0.2495 0.6907; 0.6671 0.1665 0.9404; 0.8345 0.4153 0.9407; 0.6702 0.4892 0.1872; 0.8459 0.7568 0.1868; 0.6670 0.6657 0.4492; 0.8341 0.9156 0.4412; 0.6767 0.5049 0.6917; 0.8343 0.7514 0.6944; 0.6671 0.6671 0.9481; 0.8339 0.9182 0.9401"}}, "run_times": ["one phase's search with PET-MAD, and its r²SCAN+rVV10 relaxations in our DFT code (96 atoms): 169 s on 4 vCPUs (AMD EPYC).", "one phase's search with PET-MAD, and its r²SCAN+rVV10 relaxations in our DFT code, 5 runs (96 atoms): 108 to 170 s each on 8 vCPUs (AMD EPYC).", "one route's r²SCAN+rVV10 relaxations and elastic bands in our DFT code, with starts and steps from PET-MAD (96 atoms): 664 s on 8 vCPUs (AMD EPYC).", "r²SCAN+rVV10 single points in our DFT code, with a search for lower electronic states and Bader charges (96 atoms): 339 s on 16 vCPUs (AMD EPYC).", "the phases, bands and saddle relaxed again in r²SCAN, in our DFT code, with steps from PET-MAD (96 atoms): 486 s on 8 vCPUs (AMD EPYC).", "r²SCAN single points in our DFT code, with a search for lower electronic states (96 atoms): 174 s on 16 vCPUs (AMD EPYC).", "the phases, bands and saddle relaxed again in PBEsol, in our DFT code, with steps from PET-MAD (96 atoms): 486 s on 8 vCPUs (AMD EPYC).", "PBEsol single points in our DFT code, with a search for lower electronic states (96 atoms): 65 s on 16 vCPUs (AMD EPYC).", "the phases, bands and saddle relaxed again in LDA, in our DFT code, with steps from PET-MAD (96 atoms): 330 s on 8 vCPUs (AMD EPYC).", "LDA single points in our DFT code, with a search for lower electronic states (96 atoms): 39 s on 16 vCPUs (AMD EPYC).", "HSE06 single points in our DFT code, with a search for lower electronic states (96 atoms): 36 s on one H200."]}